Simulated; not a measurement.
{"property": "capture of carriers at a defect's level", "host": "monoclinic HfO₂", "formula": "HfO2", "space_group": "P2_1/c", "defect": "Si on a site of Hf next to an interstitial Cu", "symbol": "Si_Hf–Cu_i", "level": "(+3/+2)", "series": ["Capture at the levels of Si_Hf–Cu_i in monoclinic HfO₂", "Capture at the (+3/+2) level of Si_Hf in monoclinic HfO₂, alone and with a neighbouring defect", "Capture at the (+3/+2) level of Cu_i in monoclinic HfO₂, alone and with a neighbouring defect"], "method": "Every value is calculated by DFT, and not measured, in our plane-wave PAW DFT code. Each is under its method's name: the screened hybrid HSE06; DD-r²SCAN, which is r²SCAN with a share of 1/ε∞ = 0.22 of unscreened exact exchange; the middle-range hybrid HISS; or plain r²SCAN, whose gap is too narrow. The cell has 144 sites, on r²SCAN's lattice, with one mean-value k-point and smooth cutoffs centred on 510 eV (HSE06 and HISS) and 540 eV (DD-r²SCAN and r²SCAN). Each charge's start came from a search of many sites, shapes and spins in r²SCAN and HSE06, on an earlier build. HSE06 relaxed those starts. To find two states that a downhill path joins, one charge's structure is then given the other charge and relaxed. Each method relaxed both states at those spins, and followed each along the line through the minima, with closed shells kept unpolarised. Lower electronic states were searched for at both minima's structures, and not at the other points. The points take a looser SCF tolerance than the default, which moved a test's energy by under 0.2 meV. Where the carrier leaves its orbital on the defect, the difference of the two curves is extended as a straight line. Levels have Kumagai and Oba's correction (Phys. Rev. B 89, 195205), and count from that method's own band edges. The ions beyond the cell are added, as a second vibration that a point charge displaces, to the relaxation energies, Huang–Rhys factors, light, barriers and cross-sections. Cross-sections follow Alkauskas, Yan and Van de Walle (Phys. Rev. B 90, 075202), on each method's anharmonic curves. All take HSE06's electron–phonon coupling with the bands within 26 meV of the edge, uncorrected for the cell's charge, and a point charge's Sommerfeld factor at HSE06's harmonic mean mass. That analysis is by our own code. There is no spin–orbit coupling, dispersion term, vibrational entropy or narrowing of the gap by vibrations.", "lab_check": {"result": "This kind missed most of the marks that were set before it was compared with measurements. Only its levels passed. The figures are HSE06's, mostly for Si, Ge and GaN, and no gate oxide or silicon nitride was checked.", "levels": "Passed in HSE06 and DD-r²SCAN, and missed in the other two. 55 of 57 were found, and missed by 0.13 eV on average (10% of the gap), and by up to 0.67. DD-r²SCAN's missed by 0.13, HISS's by 0.18 and r²SCAN's by 0.28. Differences within a host missed by 0.14 eV, which is 90% of their mean size, though those over 0.2 eV had the right sign in 93% of pairs. The only three in oxides (Ga₂O₃ and ZnO) were all about 0.4 eV too shallow (34 to 71% of their depth). HSE06's gaps of GaN and AlN are 8% too narrow, and the other hybrids' 5 to 16% too wide. Oxides' gaps may be further off.", "relaxation_energies": "Missed. 20 were too large by 0.17 eV on average (53% of the measured mean), as an offset and not a factor, and the other hybrids' were larger still. In GaN about 0.07 eV of that comes from how the measured ones are defined. Changes within a host were good to 28%, and those over 0.1 eV had the right sign in 96% of pairs. Ten phonon energies were 37% too low, largely as they leave out the ions beyond the cell.", "light": "Missed. All 16 energies were too low, by 0.45 eV on average (17%; DD-r²SCAN's missed by 12% and HISS's by 11%) and by up to 1.3 in ZnO, though changes over 0.2 eV within a host all had the right sign. Ten widths in GaN were within 11% on average, but their order was unreliable.", "cross_sections": "Missed badly. 30 of 44 got a value. The 16 that release under three times their relaxation energy were off by a median factor of 10, and by up to 10⁵. The other 14 were off by a median factor of about 6,000, and by up to 10¹⁰ or more, nearly all too low, as were all 7 at attractive centres.", "barriers": "Missed. The cross-sections' own had a value for only 11, which missed by 0.02 eV on average, or as much as their size. Of the 16 classical barriers on the curves, 8 were under 0.1 eV, and the rest were 0.12 to 2.3 eV. So a high barrier or a small cross-section here doesn't show that the real capture is slow."}, "known_error": "A random sample, of 69 levels of 25 defects, was repeated in HSE06 in a cell about twice as large, at one k-point. In gaps over 2 eV the levels moved by 0.3% of the gap on average, the relaxation energies by 1.5% of their mean and the barriers by 5% of theirs. In narrower gaps those were 1.3%, 7% and 27%, the last mostly in a few cases. Cross-sections typically moved under twofold, but at worst by over 10⁵ (in Ge). By the later, fuller set of those repeats, about one in nine distances between the minima, and one in seven Huang–Rhys factors, moved by 10% or more. Searching 26 crossings in all coordinates changed their barriers by about 20% of their mean, and lowered 5 by over 0.1 eV. In a small cell, VASP's HSE06 repeated 172 sums of the two relaxation energies to 0.3% of their mean in the wider gaps, and to 0.5% in the narrower. In one more it ended in another electronic state, and was 55% higher. A barrier that rests on an extended curve is rough. Searching 61 defects again, with three times the random moves, found a lower state at 7 of their 183 stable charges (4%).", "definitions": "Q is the mass-weighted distance along the straight line from the higher charge's minimum (x = 0) to the lower's (x = 1). A charge's relaxation energy is its energy at the other's structure above its own minimum. Its phonon energy is from the cell's curvature along Q about that minimum, and its Huang–Rhys factor counts the phonons in its relaxation. A barrier on the curves is the least classical energy at which the two states meet, with the carrier at its band's edge. Tunnelling or a crossing off the line can make a real activation energy far lower, and a repulsive centre's field adds to it. Marcus's is (released − λ)²/4λ, for the mean relaxation energy λ, where the two are within twofold. A capture is inverted if it releases more than the final charge's relaxation energy. Light's energies are vertical ones, between the level and that band's edge. They're given where they lie in the gap and both charges keep the carrier on the defect, and don't show that it glows. A width is at half height, for a Gaussian. It takes one vibration along the line for all those in the cell, and so is narrower than they would give wherever soft and stiff ones both take part. A cross-section is for direct capture by many phonons alone, into one final structure, and is the coefficient over √(3kT/m), with the density-of-states mass. It leaves out capture through excited or hydrogen-like states, other vibrations, Auger capture and light, so a real one can be far larger. The carrier is taken to be in its band, though many oxides trap holes by themselves. A host's atom between the sites, with an empty site beside it, has sometimes just swung aside by about 1 Å, with its bonds whole. A small v is a vacancy.", "notes_with_values_in_HSE06_unless_they_name_another_method": ["In this host HSE06 traps a hole with no defect, about 0.11 eV from its band's edge. So a defect binds one only by as much as its level is deeper than that."], "band_gap_eV": {"HSE06": 5.72, "DD-r²SCAN": 6.58, "HISS": 6.58, "r²SCAN": 4.59}, "level_above_valence_band_eV": {"HSE06": 0.65, "DD-r²SCAN": 0.96, "HISS": 0.93, "r²SCAN": 0.35}, "distance_between_the_minima_u½Å": {"HSE06": 2.56, "DD-r²SCAN": 2.58, "HISS": 2.62, "r²SCAN": 2.41}, "longest_move_of_an_atom_Å": {"HSE06": 0.15, "DD-r²SCAN": 0.15, "HISS": 0.16, "r²SCAN": 0.13}, "part_of_each_relaxation_energy_from_ions_beyond_the_cell_eV": 0.28, "states": [{"charge": 3, "net_spin_μB": 0, "structure_in_HSE06": "One Si lies 0.70 Å from a 7-fold site of Hf, with 5 O at 1.65 to 1.85 Å and 1 Cu at 2.54 Å. One Cu lies between the sites, with 5 O at 1.79 to 2.35 Å, 1 Si at 2.54 Å and 1 Hf at 2.74 Å. Those two atoms are 2.54 Å apart.", "relaxation_energy_eV": {"HSE06": 1.11, "DD-r²SCAN": 1.17, "HISS": 1.26, "r²SCAN": 0.87}, "phonon_energy_meV": {"HSE06": 35, "DD-r²SCAN": 35, "HISS": 36, "r²SCAN": 32}, "Huang_Rhys_factor": {"HSE06": 27.0, "DD-r²SCAN": 28.0, "HISS": 30.0, "r²SCAN": 22.0}}, {"charge": 2, "net_spin_μB": 1, "structure_in_HSE06": "One Si lies 0.70 Å from a 7-fold site of Hf, with 5 O at 1.65 to 1.84 Å and 1 Cu at 2.51 Å. One Cu lies between the sites, with 5 O at 1.91 to 2.23 Å, 1 Si at 2.51 Å and 1 Hf at 2.74 Å. Those two atoms are 2.51 Å apart.", "relaxation_energy_eV": {"HSE06": 1.22, "DD-r²SCAN": 1.26, "HISS": 1.35, "r²SCAN": 1.05}, "phonon_energy_meV": {"HSE06": 34, "DD-r²SCAN": 34, "HISS": 35, "r²SCAN": 32}, "Huang_Rhys_factor": {"HSE06": 31.0, "DD-r²SCAN": 32.0, "HISS": 34.0, "r²SCAN": 27.0}}], "electron_capture": {"reaction": "Si_Hf–Cu_i(+3) + e⁻ → Si_Hf–Cu_i(+2)", "centre": "attractive", "energy_released_eV": {"HSE06": 5.07, "DD-r²SCAN": 5.62, "HISS": 5.65, "r²SCAN": 4.24}, "barrier_on_the_curves_eV": {"HSE06": "over 2.5", "DD-r²SCAN": "over 2.5", "HISS": "over 2.5"}, "Marcus's_barrier_eV": {"HSE06": "over 2.5", "DD-r²SCAN": "over 2.5", "HISS": "over 2.5", "r²SCAN": "over 2.5"}, "emitted_light_eV": {"HSE06": 3.85, "DD-r²SCAN": 4.35, "HISS": 4.29, "r²SCAN": 3.19}, "its_width_at_0_K_eV": {"HSE06": 0.56, "DD-r²SCAN": 0.58, "HISS": 0.6, "r²SCAN": 0.53}, "doubts_on_the_cross_section": "In HSE06 the capture releases over three times its relaxation energy, where one vibration gives far too little, and other routes usually take over. The coupling along the line is very weak, as it is where symmetry forbids it, so other vibrations, or a band just past the edge, may carry the capture. An attractive centre often captures much faster through its hydrogen-like states.", "direct_multiphonon_cross_section_at_300_K_cm²": {"HSE06": "under 1e-24", "DD-r²SCAN": "under 1e-24", "HISS": "under 1e-24", "r²SCAN": "under 1e-24"}, "in_HSE06": {"coupling_eV_per_u½Å": 0.0039, "coupling_taken_at": "Si_Hf–Cu_i(+2)", "Sommerfeld_factor_at_300_K": 31.0}}, "hole_capture": {"reaction": "Si_Hf–Cu_i(+2) + h⁺ → Si_Hf–Cu_i(+3)", "centre": "repulsive", "energy_released_eV": {"HSE06": 0.65, "DD-r²SCAN": 0.96, "HISS": 0.93, "r²SCAN": 0.35}, "barrier_on_the_curves_eV": {"HSE06": 0.05, "DD-r²SCAN": 0.01, "HISS": 0.02, "r²SCAN": 0.09}, "Marcus's_barrier_eV": {"HSE06": 0.06, "DD-r²SCAN": 0.01, "HISS": 0.03, "r²SCAN": 0.1}, "absorbed_light_that_frees_the_carrier_eV": {"HSE06": 1.87, "DD-r²SCAN": 2.23, "HISS": 2.28, "r²SCAN": 1.39}, "doubts_on_the_cross_section": "A point charge overstates the repulsion of so heavy or weakly screened a carrier.", "direct_multiphonon_cross_section_at_300_K_cm²": {"HSE06": 1.4e-20, "DD-r²SCAN": 7.3e-20, "HISS": 4.2e-20, "r²SCAN": 3.1e-21}, "its_range_among_the_hybrids_in_decades": 0.7, "in_HSE06": {"coupling_eV_per_u½Å": 0.026, "coupling_taken_at": "Si_Hf–Cu_i(+3)", "Sommerfeld_factor_at_300_K": 6.9e-06, "coefficient_at_300_K_cm³_per_s": 9.5e-14, "cross_section_cm²": {"150 K": 2.6e-22, "450 K": 9.9e-20}, "its_activation_energy_near_300_K_eV": 0.13}}, "agreement_between_methods": {"the_level_lies": {"in the gap's lower half": "HSE06, DD-r²SCAN, HISS and r²SCAN"}, "the_lower_barrier_on_the_curves_is": {"the hole's": "HSE06, DD-r²SCAN, HISS and r²SCAN"}, "the_electron's_capture_is": {"inverted": "HSE06, DD-r²SCAN, HISS and r²SCAN"}, "the_hole's_capture_is": {"not inverted": "HSE06, DD-r²SCAN, HISS and r²SCAN"}, "range_of_λ_among_the_hybrids_as_percent_of_its_mean": 11}, "atoms_in_HSE06": {"orbital_that_takes_the_carrier": "By Löwdin's projections at x = 0.5 and one k-point, which can make like atoms differ, it has 39% on Cu1 (mostly d), 16% on O4 (mostly p), 13% on O5 (mostly p), 12% on O7 (mostly p) and 12% on O6 (mostly p), and 1% on the half of the atoms that is furthest from the defect.", "bonds_and_near_distances_that_change_most_Å_from_+3_to_+2": ["O7–Hf4 2.418 → 2.273", "O4–Hf3 2.549 → 2.404", "O5–Cu1 1.821 → 1.959", "O8–Cu1 2.355 → 2.225", "O5–Hf2 2.385 → 2.266", "O7–Cu1 1.831 → 1.948"], "columns": "atom | place at x = 0, in Å from the defect's middle | move to x = 1, in Å | moments at x = 0 and 1, in μB | Bader charges likewise", "nearest_atoms": ["Si1 | -0.67 -0.17 1.07 | 0.07 -0.03 -0.01 | 0.00 0.00 | 3.28 3.27", "Cu1 | 0.67 0.17 -1.07 | -0.11 0.04 -0.07 | 0.00 0.68 | 1.29 1.14", "O1 | 0.05 -0.75 2.42 | 0.01 -0.01 0.04 | 0.00 0.00 | -1.52 -1.52", "O2 | -2.05 -1.18 1.27 | 0.02 0.00 0.01 | 0.00 0.00 | -1.53 -1.53", "O3 | -1.61 1.20 1.55 | 0.02 -0.01 -0.01 | 0.00 0.00 | -1.53 -1.52", "O4 | 0.15 -1.28 -0.16 | 0.03 -0.08 0.04 | 0.00 0.09 | -1.30 -1.45", "O5 | 0.73 0.86 0.62 | 0.06 0.00 0.09 | 0.00 0.08 | -1.33 -1.47", "O6 | 1.37 1.64 -1.87 | 0.04 0.09 -0.07 | 0.00 0.07 | -1.24 -1.34", "O7 | 0.85 -0.69 -2.68 | 0.01 -0.04 -0.14 | 0.00 0.07 | -1.24 -1.34", "O8 | -1.38 1.31 -1.16 | 0.02 0.00 -0.01 | 0.00 0.00 | -1.38 -1.38", "Hf1 | 2.82 0.28 -2.76 | -0.05 0.00 0.01 | 0.00 0.00 | 2.75 2.75", "Hf2 | 1.86 0.28 2.63 | -0.01 0.02 -0.01 | 0.00 0.01 | 2.77 2.77", "Hf3 | 2.23 -2.75 -0.03 | -0.06 0.04 0.00 | 0.00 0.00 | 2.77 2.78", "Hf4 | 0.14 -0.08 -4.90 | 0.02 -0.03 0.01 | 0.00 0.00 | 2.79 2.78"]}, "curves_in_HSE06": {"columns": "x | Q in u½Å | the cell's energy in eV above its own minimum, of Si_Hf–Cu_i(+3) | of Si_Hf–Cu_i(+2). Brackets mark a point that the curve leaves out, as one charge's electrons are changing their state there or before it, and a dash one that wasn't obtained.", "points": ["-1.56 | -4.00 | 2.610 | 6.552", "-1.16 | -2.98 | 1.411 | 4.624", "-0.78 | -2.00 | 0.613 | 3.078", "-0.39 | -1.01 | 0.152 | 1.856", "0.00 | 0.00 | 0.000 | 0.936", "0.25 | 0.64 | 0.057 | 0.519", "0.50 | 1.28 | 0.221 | 0.228", "0.75 | 1.92 | 0.483 | 0.056", "1.00 | 2.56 | 0.830 | 0.000", "1.39 | 3.57 | 1.508 | 0.135", "1.83 | 4.69 | (2.346) | 0.593", "2.29 | 5.86 | (3.223) | 1.394", "2.77 | 7.09 | – | 2.589"]}, "host_crystal": {"primitive_cell_Å": ["5.1136 0.0000 -0.0068", "0.0000 5.1816 0.0000", "-0.8647 0.0000 5.2237"], "supercell_matrix": [[-1, 2, -1], [1, 2, 1], [2, -1, -1]], "nearest_image_Å": 12.4, "means_over_directions_in_r²SCAN": {"optical_permittivity": 4.55, "static_permittivity": 17.6, "mean_longitudinal_optical_phonon_meV": 83}, "masses_of_one_band_and_valley_in_HSE06": {"electron": {"density_of_states": 1.6, "harmonic_mean": 1.3}, "hole": {"density_of_states": 3.1, "harmonic_mean": 2.7}}}, "run_times": ["HSE06 relaxation and search for lower electronic states in our DFT code, 3 runs (145 atoms): 36 to 40 s each on one H100.", "HSE06 in our DFT code: both charges' relaxations, the points of both curves, and the searches for lower electronic states (145 atoms): 282 s on one H100.", "HSE06 relaxation of the perfect supercell, and band edges in the primitive cell, in our DFT code (144 atoms): 19 s on one H200.", "HSE06 electron–phonon couplings with the band edges in our DFT code (145 atoms): 156 s on one H100.", "DD-r²SCAN in our DFT code: both charges' relaxations, the points of both curves, and the searches for lower electronic states (145 atoms): 371 s on one H100.", "DD-r²SCAN relaxation of the perfect supercell, and band edges in the primitive cell, in our DFT code (144 atoms): 17 s on one H200.", "HISS in our DFT code: both charges' relaxations, the points of both curves, and the searches for lower electronic states (145 atoms): 404 s on one H100.", "HISS relaxation of the perfect supercell, and band edges in the primitive cell, in our DFT code (144 atoms): 49 s on one H200.", "r²SCAN in our DFT code: both charges' relaxations, the points of both curves, and the searches for lower electronic states (145 atoms): 1,567 s on 32 vCPUs (AMD EPYC 9755).", "r²SCAN relaxation of the perfect supercell, and band edges in the primitive cell, in our DFT code (144 atoms): 20 s on 32 vCPUs (AMD EPYC)."]}